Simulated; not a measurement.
{"material": "amorphous SiO₂/largely crystalline HfO₂ with an oxide layer of 50% In and 50% Sn", "family": "dipole layers between amorphous silica and largely crystalline hafnia", "design": {"dopant": "Sn", "codopant": "In", "share": 50}, "added_cations_1e14_per_cm2": {"In": 3.63, "Sn": 3.63}, "method": "Learned potentials made this structure. NEP89 quenched the two films, and PET-MAD relaxed them, and then, with every mass set to 25 u, melted the middle of the stack at 5000 K, held it at 3200 K for 4.5 ps, cooled it to 1400 K in 9 ps and then to 100 K, and relaxed it. r²SCAN at 500 eV (PAW, Γ point, dipole correction) then relaxed it for up to 12 steps, towards 0.12 eV/Å. Atoms tagged 0 stayed where the potentials put them, and those tagged 2 moved as one body. The undoped stacks' and crystalline oxides' values were calculated beforehand in the DFT code, with the same PAW files. A threshold shift is the vacuum step of a blank, which is the same stack with a layer of HfO₂, less this stack's.", "check_against_measurements": "This method missed its check: for six elements, differences between mean shifts were 0.32 V off, where 0.25 was allowed and predicting no change gives 0.44. That supports a large change's direction, and not its size. The other quantities are unchecked. No measured shift was compared for In. No measured shift was compared for Sn.", "limits": "There is no silicon channel, gate metal or fixed charge, and the layer was put at the interface by hand. The potentials have no explicit long-range electrostatics. PET-MAD's energies favour large dipoles more than r²SCAN's do, so it probably exaggerates differences between layers. The slab's free faces can set its gap. The melt's height is fixed by an assumed volume for each oxide, which the added thickness mostly repeats.", "note": "This is one small glass. Its step scatters from glass to glass by 0.6 to 1.2 V, depending on the layer, so only the mean of many is a prediction. A state's shares are as the DFT code divides it among the atoms, and another division would give other shares.", "zero_of_the_shifts": "The blank only adds HfO₂ to HfO₂, which should shift nothing, yet its vacuum step lies 0.26 ± 0.05 V from that of the stack with no layer, for an unknown cause. So the zero of these shifts is unsure by about that much, and those from the blank were mostly more negative than the measured ones. This layer's mean shift is negative from the blank and positive from the stack with no layer, so the calculation doesn't show which way it moves a threshold.", "threshold_shift_of_all_cells_V": {"mean": -0.106, "standard_error": 0.069, "cells": 125, "mean_from_the_stack_with_no_layer": 0.149}, "r2SCAN": {"vacuum_step_hafnia_less_silica_eV": -2.319, "slab_gap_eV": 2.115, "highest_filled_state_shares": {"Si": 0.03, "O": 0.95, "Hf": 0.0, "Sn": 0.0, "In": 0.01}, "lowest_empty_state_shares": {"Si": 0.04, "O": 0.55, "Hf": 0.02, "Sn": 0.3, "In": 0.09}, "threshold_shift_V": -0.082, "largest_force_left_eV_per_angstrom": 0.074, "dopants": {"In": {"effective_coordination_number": 4.48, "oxygen_bond_angstrom": 2.092, "share_of_its_oxygens_on_Si": 0.47, "share_of_its_oxygens_on_Hf": 0.63}, "Sn": {"effective_coordination_number": 4.59, "oxygen_bond_angstrom": 1.997, "share_of_its_oxygens_on_Si": 0.26, "share_of_its_oxygens_on_Hf": 0.74}}, "Si_O_Si_bridges": 39, "oxygens_on_one_Si": 19, "O_O_bonds": 0}, "structure_from_the_learned_potentials": {"cell_angstrom": [10.5, 10.5, 29.0], "elements": "Si O O O O O Si Si Si O O Si O O O O Si O Si O O Si Si O O O Si O O Si O O Si Si O Si O Si O O Si Si Si O O O O O Si O O O O O O O O O Si O O O Si O Si O Si O O O Si O Hf Hf Hf O O O O O O O O O O O O Hf Hf Hf O O Hf Hf Hf O Hf Hf O Hf Hf O O O O O Hf O O O Hf Hf O Hf O O O Hf O Hf O O O O O O O O Hf O O O O O O Hf Hf Hf O Hf O O O O Sn O O In O O O Sn In O O In Sn O O O In O O O Sn O", "tags": "1110001011101001010110000001010001111000110010010101001010110110100101012222112221122111111211222121212111221111211122122111122222122121222111221111111111111111111111", "positions_angstrom": [[8.219, 5.025, 11.181], [9.079, 5.33, 9.789], [4.753, 10.147, 10.144], [1.648, 9.165, 5.545], [3.771, 7.743, 5.167], [7.476, 1.032, 5.808], [9.568, 1.567, 15.035], [8.667, 5.42, 8.221], [6.954, 2.077, 11.336], [1.478, 0.654, 12.358], [5.51, 2.779, 11.261], [5.131, 8.196, 5.954], [6.109, 8.254, 12.509], [7.151, 5.95, 8.101], [3.136, 3.356, 7.11], [7.07, 1.25, 12.712], [9.757, 3.975, 6.199], [9.247, 5.487, 12.331], [4.71, 3.02, 7.082], [3.237, 2.029, 10.371], [1.652, 4.298, 9.297], [0.182, 9.459, 6.161], [2.316, 7.725, 5.863], [6.136, 0.165, 7.83], [9.752, 8.157, 5.824], [8.655, 4.036, 7.387], [6.038, 0.501, 6.27], [2.197, 9.589, 10.228], [9.465, 2.635, 5.394], [2.34, 4.739, 10.737], [4.958, 1.707, 6.144], [1.26, 6.576, 5.444], [10.224, 6.617, 6.009], [3.66, 9.051, 10.617], [3.936, 4.585, 10.362], [4.425, 3.042, 10.087], [3.046, 4.379, 15.296], [5.891, 5.716, 7.112], [1.317, 1.88, 8.412], [0.708, 3.971, 6.916], [6.218, 10.261, 9.431], [9.524, 6.634, 18.834], [0.189, 0.71, 8.571], [9.818, 6.382, 7.58], [3.633, 8.656, 12.192], [0.458, 9.828, 7.737], [9.933, 0.17, 5.445], [7.09, 0.96, 10.132], [9.016, 1.282, 6.161], [9.471, 0.531, 16.339], [6.062, 6.858, 5.938], [10.454, 0.31, 10.131], [9.345, 1.273, 7.782], [4.539, 5.926, 8.004], [3.868, 7.66, 9.83], [2.402, 7.455, 7.473], [7.024, 6.192, 11.065], [9.585, 5.311, 5.27], [1.062, 10.208, 11.187], [4.293, 8.48, 14.687], [4.741, 8.423, 7.525], [4.567, 6.304, 13.352], [7.04, 7.823, 11.236], [5.104, 2.772, 8.627], [4.655, 7.914, 13.205], [5.697, 9.625, 5.448], [1.774, 3.389, 7.981], [1.833, 6.278, 10.935], [5.662, 4.224, 6.512], [6.156, 5.438, 16.242], [3.788, 7.325, 8.28], [6.835, 8.764, 9.899], [4.388, 4.713, 23.393], [7.888, 9.965, 23.411], [6.138, 2.048, 22.296], [7.888, 0.933, 22.019], [2.67, 7.63, 20.152], [4.37, 5.194, 18.184], [6.139, 8.671, 23.78], [4.389, 3.46, 21.808], [7.892, 8.715, 21.826], [4.239, 1.467, 13.798], [8.128, 5.796, 18.292], [6.136, 5.86, 23.826], [6.134, 0.614, 23.832], [4.202, 7.75, 17.892], [6.349, 2.42, 20.143], [8.212, 9.265, 16.427], [4.43, 8.939, 19.672], [6.034, 6.342, 18.186], [6.187, 7.597, 19.938], [4.388, 0.932, 22.011], [1.757, 3.244, 16.284], [9.707, 1.056, 18.48], [4.387, 9.967, 23.408], [0.887, 0.934, 22.012], [0.888, 4.714, 23.399], [8.057, 3.955, 19.727], [4.39, 8.712, 21.825], [6.116, 1.306, 18.449], [7.886, 4.713, 23.397], [0.68, 2.384, 18.055], [2.638, 0.617, 23.829], [6.072, 10.159, 19.914], [4.556, 10.313, 17.874], [9.633, 10.125, 20.001], [2.639, 7.303, 22.306], [9.634, 3.421, 23.772], [9.617, 2.422, 20.124], [8.177, 2.372, 14.978], [4.444, 3.873, 19.765], [0.902, 8.912, 19.7], [9.641, 8.673, 23.782], [7.87, 9.089, 19.74], [8.886, 8.161, 18.048], [2.749, 10.047, 19.829], [7.888, 6.188, 22.013], [9.637, 2.051, 22.3], [2.346, 2.207, 20.15], [9.639, 7.304, 22.307], [2.64, 5.862, 23.826], [9.418, 7.529, 20.249], [7.827, 0.037, 18.177], [1.489, 4.637, 17.745], [0.272, 2.62, 15.152], [2.639, 3.421, 23.764], [0.883, 3.461, 21.814], [9.639, 0.616, 23.833], [2.638, 2.05, 22.295], [7.887, 3.461, 21.811], [6.253, 4.906, 19.736], [9.638, 5.861, 23.826], [0.889, 6.186, 22.012], [0.609, 7.183, 18.473], [0.888, 8.712, 21.825], [6.033, 1.53, 14.436], [0.888, 9.968, 23.407], [6.138, 7.304, 22.305], [6.137, 3.419, 23.766], [0.973, 3.711, 19.636], [4.318, 2.268, 18.637], [6.061, 3.6, 14.295], [4.389, 6.186, 22.008], [2.638, 8.674, 23.779], [9.305, 9.377, 13.144], [5.963, 1.994, 16.54], [6.6, 8.068, 17.034], [7.238, 3.652, 16.257], [2.642, 4.792, 20.11], [2.002, 3.925, 12.087], [2.716, 1.587, 16.579], [5.018, 9.081, 16.369], [0.02, 6.799, 11.476], [9.892, 5.087, 19.64], [9.652, 0.67, 13.687], [2.573, 6.25, 18.5], [4.784, 4.976, 14.76], [9.014, 8.466, 14.821], [7.907, 3.431, 11.203], [8.563, 8.196, 11.74], [2.886, 2.094, 12.408], [0.415, 8.876, 12.024], [6.548, 10.144, 15.456], [0.886, 10.324, 18.24], [2.628, 1.04, 18.459], [8.019, 2.789, 18.076]]}, "structure_after_r2SCAN": {"cell_angstrom": [10.5, 10.5, 29.0], "elements": "Si O O O O O Si Si Si O O Si O O O O Si O Si O O Si Si O O O Si O O Si O O Si Si O Si O Si O O Si Si Si O O O O O Si O O O O O O O O O Si O O O Si O Si O Si O O O Si O Hf Hf Hf O O O O O O O O O O O O Hf Hf Hf O O Hf Hf Hf O Hf Hf O Hf Hf O O O O O Hf O O O Hf Hf O Hf O O O Hf O Hf O O O O O O O O Hf O O O O O O Hf Hf Hf O Hf O O O O Sn O O In O O O Sn In O O In Sn O O O In O O O Sn O", "tags": "1110001011101001010110000001010001111000110010010101001010110110100101012222112221122111111211222121212111221111211122122111122222122121222111221111111111111111111111", "positions_angstrom": [[8.236, 5.105, 11.176], [9.09, 5.376, 9.785], [4.784, 10.257, 10.083], [1.648, 9.165, 5.545], [3.771, 7.743, 5.167], [7.476, 1.032, 5.808], [9.517, 1.998, 14.722], [8.667, 5.42, 8.221], [6.99, 2.15, 11.248], [1.519, 0.692, 12.339], [5.539, 2.836, 11.21], [5.131, 8.196, 5.954], [6.116, 8.42, 12.418], [7.151, 5.95, 8.101], [3.136, 3.356, 7.11], [7.073, 1.318, 12.627], [9.757, 3.975, 6.199], [9.252, 5.574, 12.339], [4.71, 3.02, 7.082], [3.214, 2.108, 10.387], [1.651, 4.332, 9.268], [0.182, 9.459, 6.161], [2.316, 7.725, 5.863], [6.136, 0.165, 7.83], [9.752, 8.157, 5.824], [8.655, 4.036, 7.387], [6.038, 0.501, 6.27], [2.199, 9.709, 10.117], [9.465, 2.635, 5.394], [2.313, 4.842, 10.684], [4.958, 1.707, 6.144], [1.26, 6.576, 5.444], [10.224, 6.617, 6.009], [3.664, 9.186, 10.513], [3.919, 4.64, 10.36], [4.416, 3.097, 10.078], [2.916, 4.917, 15.104], [5.891, 5.716, 7.112], [1.317, 1.88, 8.412], [0.708, 3.971, 6.916], [6.258, 10.319, 9.405], [9.43, 7.232, 18.597], [0.189, 0.71, 8.571], [9.818, 6.382, 7.58], [3.62, 8.933, 12.112], [0.458, 9.828, 7.737], [9.933, 0.17, 5.445], [7.15, 1.023, 10.072], [9.016, 1.282, 6.161], [9.378, 1.045, 16.085], [6.062, 6.858, 5.938], [10.436, 0.359, 10.142], [9.345, 1.273, 7.782], [4.539, 5.926, 8.004], [3.878, 7.745, 9.819], [2.402, 7.455, 7.473], [7.05, 6.282, 11.064], [9.585, 5.311, 5.27], [1.103, 10.275, 11.145], [4.336, 8.582, 14.601], [4.741, 8.423, 7.525], [4.441, 6.537, 13.084], [7.059, 7.914, 11.186], [5.104, 2.772, 8.627], [4.638, 8.135, 13.063], [5.697, 9.625, 5.448], [1.774, 3.389, 7.981], [1.802, 6.389, 10.818], [5.662, 4.224, 6.512], [6.106, 5.89, 16.026], [3.788, 7.325, 8.28], [6.858, 8.823, 9.836], [4.284, 5.359, 23.135], [7.784, 10.612, 23.153], [6.034, 2.695, 22.038], [7.784, 1.58, 21.761], [2.559, 8.241, 19.898], [4.247, 5.766, 17.908], [6.035, 9.318, 23.522], [4.285, 4.106, 21.55], [7.788, 9.361, 21.568], [4.16, 1.673, 13.756], [8.033, 6.39, 18.082], [6.032, 6.507, 23.568], [6.03, 1.261, 23.574], [4.085, 8.311, 17.663], [6.272, 3.021, 19.872], [8.13, 9.798, 16.202], [4.313, 9.523, 19.424], [5.934, 6.887, 17.936], [6.072, 8.189, 19.705], [4.284, 1.579, 21.753], [1.586, 3.799, 16.03], [9.584, 1.657, 18.234], [4.283, 10.614, 23.15], [0.783, 1.58, 21.754], [0.784, 5.361, 23.141], [7.947, 4.556, 19.463], [4.286, 9.359, 21.567], [6.009, 1.856, 18.213], [7.782, 5.359, 23.139], [0.557, 2.98, 17.798], [2.534, 1.264, 23.571], [5.952, 10.752, 19.665], [4.449, 10.867, 17.603], [9.519, 10.727, 19.747], [2.535, 7.949, 22.048], [9.53, 4.067, 23.514], [9.518, 3.034, 19.878], [8.135, 2.826, 14.638], [4.308, 4.457, 19.491], [0.787, 9.523, 19.445], [9.537, 9.32, 23.524], [7.75, 9.673, 19.485], [8.807, 8.741, 17.81], [2.652, 10.666, 19.577], [7.784, 6.835, 21.755], [9.533, 2.698, 22.042], [2.276, 2.848, 19.879], [9.535, 7.95, 22.049], [2.536, 6.508, 23.568], [9.326, 8.146, 19.999], [7.726, 0.615, 17.934], [1.354, 5.232, 17.487], [0.216, 3.058, 14.827], [2.535, 4.068, 23.506], [0.779, 4.107, 21.556], [9.535, 1.263, 23.575], [2.534, 2.696, 22.037], [7.783, 4.108, 21.553], [6.126, 5.486, 19.482], [9.534, 6.508, 23.568], [0.785, 6.832, 21.754], [0.51, 7.784, 18.226], [0.784, 9.358, 21.567], [5.977, 1.92, 14.238], [0.784, 10.614, 23.149], [6.034, 7.95, 22.047], [6.033, 4.066, 23.508], [0.861, 4.329, 19.373], [4.228, 2.841, 18.366], [5.935, 3.995, 14.075], [4.285, 6.832, 21.75], [2.534, 9.32, 23.521], [9.262, 9.704, 12.933], [5.961, 2.467, 16.304], [6.507, 8.628, 16.886], [7.236, 4.116, 15.937], [2.528, 5.419, 19.836], [1.914, 4.088, 12.054], [2.6, 2.187, 16.335], [4.913, 9.577, 16.147], [0.023, 6.895, 11.488], [9.796, 5.701, 19.414], [9.643, 1.017, 13.436], [2.455, 6.851, 18.215], [4.696, 5.376, 14.609], [8.935, 8.906, 14.66], [7.928, 3.511, 11.179], [8.571, 8.321, 11.687], [2.761, 2.261, 12.4], [0.422, 8.981, 11.997], [6.443, 10.582, 15.234], [0.786, 10.936, 18.0], [2.526, 1.638, 18.202], [7.987, 3.387, 17.81]]}, "run_times": ["melt and quench of 2 cells with the learned potential PET-MAD, 64 runs (166 atoms): 2,500 to 6,075 s each on 4 vCPUs (AMD EPYC, Intel Xeon).", "r²SCAN relaxation, 127 runs (166 atoms): 131 to 1,155 s each on 16 vCPUs (AMD EPYC, Intel Xeon).", "HSE06 single point, 4 runs (166 atoms): 437 to 1,219 s each on 16 vCPUs (AMD EPYC, Intel Xeon)."]}